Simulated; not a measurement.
{"formula": "Sb8Se9S3", "space_group": "P-1", "property": "electronic permittivity and Born charges", "method": {"name": "HSE06 perturbation theory, with the ions held, on the structure from r²SCAN+rVV10", "program": "dft", "known_error": "In our tests of HSE06 on 19 crystals without moments, the electronic permittivity was typically 2% from the measured one, and at worst 35% too low."}, "notes": ["Those differ slightly, which adds to the error of any difference between the runs, and can by itself fail a check.", "The structure's stability wasn't tested in HSE06.", "The values leave out spin–orbit coupling.", "The remaining notes are on the crystal's structure and ground state.", "Without spin–orbit coupling, a narrow gap in r²SCAN+rVV10 of a compound of Sb, Te, Hg or Tl can be too wide as well as too narrow."], "caution": "Some of these results are doubtful; see the notes after them.", "structure": {"cell": {"a": 7.898, "b": 11.54, "c": 12.559, "alpha": 90.37, "beta": 108.2, "gamma": 90.02}, "sites": [["Sb", "2i", 0.0493, 0.0288, 0.3581], ["Sb", "2i", 0.1053, 0.171, 0.9699], ["Sb", "2i", 0.1381, 0.6721, 0.5292], ["Sb", "2i", 0.1985, 0.5413, 0.1464], ["Sb", "2i", 0.3139, 0.4683, 0.8601], ["Sb", "2i", 0.3562, 0.3255, 0.4668], ["Sb", "2i", 0.3852, 0.8298, 0.0282], ["Sb", "2i", 0.4452, 0.9642, 0.6465], ["Se", "2i", 0.0241, 0.306, 0.7915], ["Se", "2i", 0.0596, 0.4459, 0.3689], ["Se", "2i", 0.098, 0.6306, 0.9469], ["Se", "2i", 0.2277, 0.8086, 0.7103], ["Se", "2i", 0.2669, 0.1867, 0.2876], ["Se", "2i", 0.3109, 0.0521, 0.8715], ["Se", "2i", 0.3503, 0.8682, 0.4486], ["Se", "2i", 0.4382, 0.5566, 0.6272], ["Se", "2i", 0.4806, 0.6962, 0.2111], ["S", "2i", 0.1478, 0.1194, 0.5452], ["S", "2i", 0.1834, 0.9383, 0.1169], ["S", "2i", 0.3996, 0.382, 0.0477]], "relaxed_in": "r²SCAN+rVV10", "starting_structure": "an ordered model of a disordered alloy, made by putting other elements into a structure from the Materials Project or the Crystallography Open Database and relaxing it with the learned potential PET-OMat"}, "values": {"electronic_permittivity": null, "refractive_index": null, "principal_refractive_indices": null, "birefringence": null, "reflectance_below_the_gap": null, "electronic_polarisability_Å3_per_formula_unit": null, "electronic_permittivity_tensor": null, "born_charges_e": null}, "ground_state": {"method": "r²SCAN+rVV10", "program": "dft", "energy_above_hull_meV_per_atom": 3, "magnetic_order": "none"}, "notes_on_the_results": {"notes": ["The numbers that follow are only as calculated, and are too unsure to count as results. The response to a field didn't converge with the k-points of our usual mesh, and a run on a finer one gave no result.", "Electronic permittivity ε∞, with the ions held: principal values of 8.23, 13.49 and 14.43, with a mean of 12.05. Well below the gap and above the vibrations, the mean gives a refractive index of 3.471, and the birefringence is 0.930.", "Born charges in e, as means over directions, with their range over an element's sites: Sb +4.35 to +4.76, Se −3.41 to −2.58, S −3.22 to −2.92.", "Where the gap without exact exchange is narrow or closed, as it is here, HSE06's electronic permittivity can be far off."]}, "run_times": {"this_property": ["HSE06 single point (40 atoms, 12 k-points): 4.6 min on 16 vCPUs (Intel Xeon).", "HSE06 DFPT permittivity and Born charges with their ground state (40 atoms, 12 k-points): 5.9 h on 32 vCPUs (AMD EPYC).", "r²SCAN DFPT permittivity and Born charges with their ground state (40 atoms, 12 k-points): 37 min on 16 vCPUs (Intel Xeon).", "r²SCAN DFPT permittivity and Born charges with their ground state (40 atoms, 24 k-points, further k-points of its own for the field's response): 11 min on 16 vCPUs (AMD EPYC).", "HSE06 DFPT permittivity and Born charges with their ground state, out of memory (40 atoms, 32 k-points): 2.9 h on 32 vCPUs (AMD EPYC).", "Together these used 296 vCPU-hours."]}}